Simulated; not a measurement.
{"material": "amorphous Ho₀.₇Si₀.₃O₁.₆₅ on GaN", "family": "amorphous insulators on GaN and silicon carbide", "design": {"channel": "GaN", "host": "Ho", "guest": "Si", "share": 0.3, "nitrogen": 0}, "what": "one periodic stack of amorphous Ho₀.₇Si₀.₃O₁.₆₅ and GaN(0001), with two interfaces", "formula": "Ga120Ho28H18N120O75Si12", "method": "Quenched from the melt with the learned potential PET-MAD, and partly relaxed in r²SCAN (our DFT code) with the channel's inner planes held. The barriers use this stack's line-up, HSE06 edges for the channel, and dielectric-dependent PBE0 edges for the vibrating glass. The channel is two mirrored halves, whose backs are capped with hydrogen and face each other across a gap.", "check_against_measurements": {"summary": "Barriers for holes were compared with 18 photoemission values from three groups, mostly of simple oxides on GaN. A change of insulator within one group's values was 0.63 eV off, against 1.03 eV for predicting no change, but among the metal oxides alone it was hardly better than predicting no change. Barriers for electrons failed the same check (1.6 eV off, no better than no change), and oxynitrides, the interface's own dipole and the other properties are unchecked.", "properties": {"barrier for holes": {"bar": "missed, with an error in a change of 0.63 eV, where 0.5 was allowed and predicting no change gives 1.03", "least_change_taken_as_resolved": "0.65 eV"}}, "failed": {"barrier for electrons": "an error in a change of 1.63 eV, against a bar of 0.50 and 1.60 for predicting no change"}}, "known_limit": "Against 12 measured cases on GaN and SiC, ten of this method's conduction edges were within about 0.8 eV, as often high as low. MgO's was about 3 eV too low, and that of an oxide of Al and Ti 1.5 eV too high. So a change in the barrier for electrons between insulators was no better than predicting none. Where our DFT code holds a lanthanide's 4f shell in the core, it uses pslibrary's PAW files with an added f projector. That projector was set by agreement with VASP, so a repeat in VASP isn't wholly independent.", "caveats": ["The learned potential treated Ho as Y. DFT has Ho with its 4f shell in the core, so the edges leave out any 4f levels.", "By our own rule, a cell is partly crystallised if its cations' strongest Bragg peak is over half a perfect crystal's. Glassy ones have 0.15 to 0.4 of it, and some lie between.", "The hybrid's gaps of these glasses can miss those of real films by about 2 eV either way. Silica's is 9.9 eV against a measured 8.9 (Afanas'ev and Stesmans, 2000), and MgO's barriers on GaN are 2.3 eV for holes and 0.1 for electrons, against a measured 1.2 and 2.8 (Supardan and colleagues, 2019)."], "quench_ps": 13.8, "partly_crystallised": false, "strongest_bragg_peak_of_the_cations": 0.284, "barriers_ev": {"electrons": 2.132, "holes": 1.075}, "r2scan_gap_at_one_k_point_ev": 2.162, "largest_force_left_ev_angstrom": 0.049, "structure_from_learned_potential": {"lattice_angstrom": [[9.567, 5.524, 0.0], [-9.567, 5.524, 0.0], [0.0, 0.0, 45.554]], "sites_fractional": [["Ga", 0.0064, 0.5018, 0.6153], ["Ga", 0.1665, 0.8353, 0.6123], ["Ga", 0.0059, 0.0027, 0.6167], ["Ga", 0.1696, 0.3372, 0.6127], ["Ga", 0.3387, 0.6693, 0.6115], ["Ga", 0.3367, 0.1674, 0.615], ["Ga", 0.501, 0.5076, 0.6154], ["Ga", 0.6777, 0.8445, 0.6204], ["Ga", 0.4967, 0.9971, 0.6138], ["Ga", 0.668, 0.3373, 0.6192], ["Ga", 0.831, 0.6645, 0.6188], ["Ga", 0.8354, 0.1708, 0.6151], ["N", 0.1691, 0.6681, 0.6003], ["N", 0.3335, 0.0003, 0.5998], ["N", 0.1706, 0.1704, 0.6015], ["N", 0.3341, 0.5027, 0.5995], ["N", 0.5087, 0.8357, 0.6022], ["N", 0.5043, 0.339, 0.6026], ["N", 0.6732, 0.6766, 0.6032], ["N", 0.8397, 0.0051, 0.6024], ["N", 0.6638, 0.1685, 0.603], ["N", 0.8366, 0.5002, 0.6038], ["N", 0.9968, 0.8305, 0.6021], ["N", 0.0014, 0.3354, 0.6008], ["Ga", 0.1662, 0.6662, 0.5578], ["Ga", 0.3335, 0.0004, 0.5577], ["Ga", 0.1669, 0.1664, 0.5587], ["Ga", 0.3339, 0.4999, 0.5575], ["Ga", 0.5029, 0.8341, 0.5588], ["Ga", 0.5012, 0.3344, 0.5596], ["Ga", 0.6684, 0.6693, 0.56], ["Ga", 0.8338, 0.9999, 0.5596], ["Ga", 0.6665, 0.168, 0.5594], ["Ga", 0.8332, 0.5001, 0.5599], ["Ga", 0.9982, 0.8324, 0.5591], ["Ga", 0.9998, 0.3334, 0.5583], ["N", 0.0, 0.5, 0.5449], ["N", 0.1667, 0.8333, 0.5449], ["N", 0.0, 0.0, 0.5449], ["N", 0.1667, 0.3333, 0.5449], ["N", 0.3333, 0.6667, 0.5449], ["N", 0.3333, 0.1667, 0.5449], ["N", 0.5, 0.5, 0.5449], ["N", 0.6667, 0.8333, 0.5449], ["N", 0.5, 0.0, 0.5449], ["N", 0.6667, 0.3333, 0.5449], ["N", 0.8333, 0.6667, 0.5449], ["N", 0.8333, 0.1667, 0.5449], ["Ga", 0.0, 0.5, 0.5019], ["Ga", 0.1667, 0.8333, 0.5019], ["Ga", 0.0, 0.0, 0.5019], ["Ga", 0.1667, 0.3333, 0.5019], ["Ga", 0.3333, 0.6667, 0.5019], ["Ga", 0.3333, 0.1667, 0.5019], ["Ga", 0.5, 0.5, 0.5019], ["Ga", 0.6667, 0.8333, 0.5019], ["Ga", 0.5, 0.0, 0.5019], ["Ga", 0.6667, 0.3333, 0.5019], ["Ga", 0.8333, 0.6667, 0.5019], ["Ga", 0.8333, 0.1667, 0.5019], ["N", 0.1667, 0.6667, 0.4878], ["N", 0.3333, 1.0, 0.4878], ["N", 0.1667, 0.1667, 0.4878], ["N", 0.3333, 0.5, 0.4878], ["N", 0.5, 0.8333, 0.4878], ["N", 0.5, 0.3333, 0.4878], ["N", 0.6667, 0.6667, 0.4878], ["N", 0.8333, 1.0, 0.4878], ["N", 0.6667, 0.1667, 0.4878], ["N", 0.8333, 0.5, 0.4878], ["N", 0.0, 0.8333, 0.4878], ["N", 1.0, 0.3333, 0.4878], ["Ga", 0.1667, 0.6667, 0.4449], ["Ga", 0.3333, 1.0, 0.4449], ["Ga", 0.1667, 0.1667, 0.4449], ["Ga", 0.3333, 0.5, 0.4449], ["Ga", 0.5, 0.8333, 0.4449], ["Ga", 0.5, 0.3333, 0.4449], ["Ga", 0.6667, 0.6667, 0.4449], ["Ga", 0.8333, 1.0, 0.4449], ["Ga", 0.6667, 0.1667, 0.4449], ["Ga", 0.8333, 0.5, 0.4449], ["Ga", 0.0, 0.8333, 0.4449], ["Ga", 1.0, 0.3333, 0.4449], ["N", 0.0, 0.5, 0.4308], ["N", 0.1667, 0.8333, 0.4308], ["N", 0.0, 0.0, 0.4308], ["N", 0.1667, 0.3333, 0.4308], ["N", 0.3333, 0.6667, 0.4308], ["N", 0.3333, 0.1667, 0.4308], ["N", 0.5, 0.5, 0.4308], ["N", 0.6667, 0.8333, 0.4308], ["N", 0.5, 0.0, 0.4308], ["N", 0.6667, 0.3333, 0.4308], ["N", 0.8333, 0.6667, 0.4308], ["N", 0.8333, 0.1667, 0.4308], ["Ga", 0.0, 0.5, 0.3879], ["Ga", 0.1667, 0.8333, 0.3879], ["Ga", 0.0, 0.0, 0.3879], ["Ga", 0.1667, 0.3333, 0.3879], ["Ga", 0.3333, 0.6667, 0.3879], ["Ga", 0.3333, 0.1667, 0.3879], ["Ga", 0.5, 0.5, 0.3879], ["Ga", 0.6667, 0.8333, 0.3879], ["Ga", 0.5, 0.0, 0.3879], ["Ga", 0.6667, 0.3333, 0.3879], ["Ga", 0.8333, 0.6667, 0.3879], ["Ga", 0.8333, 0.1667, 0.3879], ["N", 0.1667, 0.6667, 0.3738], ["N", 0.3333, 1.0, 0.3738], ["N", 0.1667, 0.1667, 0.3738], ["N", 0.3333, 0.5, 0.3738], ["N", 0.5, 0.8333, 0.3738], ["N", 0.5, 0.3333, 0.3738], ["N", 0.6667, 0.6667, 0.3738], ["N", 0.8333, 1.0, 0.3738], ["N", 0.6667, 0.1667, 0.3738], ["N", 0.8333, 0.5, 0.3738], ["N", 0.0, 0.8333, 0.3738], ["N", 1.0, 0.3333, 0.3738], ["H", 0.3333, 1.0, 0.3514], ["H", 0.1667, 0.1667, 0.3514], ["H", 0.3333, 0.5, 0.3514], ["H", 0.5, 0.8333, 0.3514], ["H", 0.6667, 0.6667, 0.3514], ["H", 0.6667, 0.1667, 0.3514], ["H", 0.8333, 0.5, 0.3514], ["H", 0.0, 0.8333, 0.3514], ["H", 1.0, 0.3333, 0.3514], ["Ga", 0.9989, 0.5005, 0.0011], ["Ga", 0.1673, 0.834, 0.0015], ["Ga", 0.9956, 0.9992, 0.0017], ["Ga", 0.1647, 0.3317, 0.9989], ["Ga", 0.3299, 0.6685, 0.0018], ["Ga", 0.3399, 0.1716, 0.0009], ["Ga", 0.4986, 0.5035, 0.9992], ["Ga", 0.6616, 0.8344, 0.9994], ["Ga", 0.4997, 0.0037, 0.9976], ["Ga", 0.6692, 0.3436, 0.9991], ["Ga", 0.8383, 0.6713, 0.0012], ["Ga", 0.8304, 0.169, 0.9967], ["N", 0.1634, 0.6661, 0.0159], ["N", 0.3341, 0.0021, 0.0139], ["N", 0.1674, 0.1657, 0.0134], ["N", 0.3312, 0.5004, 0.0138], ["N", 0.4955, 0.8371, 0.014], ["N", 0.5022, 0.34, 0.0143], ["N", 0.6678, 0.6689, 0.0134], ["N", 0.8307, 0.0037, 0.0136], ["N", 0.6657, 0.172, 0.0124], ["N", 0.8359, 0.5048, 0.0149], ["N", 0.002, 0.837, 0.015], ["N", 0.9982, 0.3321, 0.013], ["Ga", 0.1661, 0.6663, 0.0578], ["Ga", 0.3343, 0.0002, 0.0568], ["Ga", 0.1671, 0.1667, 0.0567], ["Ga", 0.3331, 0.4997, 0.0567], ["Ga", 0.4995, 0.8345, 0.0567], ["Ga", 0.501, 0.3347, 0.0569], ["Ga", 0.6666, 0.667, 0.0565], ["Ga", 0.8325, 0.001, 0.0565], ["Ga", 0.6667, 0.1672, 0.0558], ["Ga", 0.8337, 0.5004, 0.0573], ["Ga", 0.0004, 0.8337, 0.0576], ["Ga", 0.9994, 0.3325, 0.0563], ["N", 0.0, 0.5, 0.0711], ["N", 0.1667, 0.8333, 0.0711], ["N", 0.0, 0.0, 0.0711], ["N", 0.1667, 0.3333, 0.0711], ["N", 0.3333, 0.6667, 0.0711], ["N", 0.3333, 0.1667, 0.0711], ["N", 0.5, 0.5, 0.0711], ["N", 0.6667, 0.8333, 0.0711], ["N", 0.5, 0.0, 0.0711], ["N", 0.6667, 0.3333, 0.0711], ["N", 0.8333, 0.6667, 0.0711], ["N", 0.8333, 0.1667, 0.0711], ["Ga", 0.0, 0.5, 0.114], ["Ga", 0.1667, 0.8333, 0.114], ["Ga", 0.0, 0.0, 0.114], ["Ga", 0.1667, 0.3333, 0.114], ["Ga", 0.3333, 0.6667, 0.114], ["Ga", 0.3333, 0.1667, 0.114], ["Ga", 0.5, 0.5, 0.114], ["Ga", 0.6667, 0.8333, 0.114], ["Ga", 0.5, 0.0, 0.114], ["Ga", 0.6667, 0.3333, 0.114], ["Ga", 0.8333, 0.6667, 0.114], ["Ga", 0.8333, 0.1667, 0.114], ["N", 0.1667, 0.6667, 0.1281], ["N", 0.3333, 1.0, 0.1281], ["N", 0.1667, 0.1667, 0.1281], ["N", 0.3333, 0.5, 0.1281], ["N", 0.5, 0.8333, 0.1281], ["N", 0.5, 0.3333, 0.1281], ["N", 0.6667, 0.6667, 0.1281], ["N", 0.8333, 1.0, 0.1281], ["N", 0.6667, 0.1667, 0.1281], ["N", 0.8333, 0.5, 0.1281], ["N", 0.0, 0.8333, 0.1281], ["N", 1.0, 0.3333, 0.1281], ["Ga", 0.1667, 0.6667, 0.171], ["Ga", 0.3333, 1.0, 0.171], ["Ga", 0.1667, 0.1667, 0.171], ["Ga", 0.3333, 0.5, 0.171], ["Ga", 0.5, 0.8333, 0.171], ["Ga", 0.5, 0.3333, 0.171], ["Ga", 0.6667, 0.6667, 0.171], ["Ga", 0.8333, 1.0, 0.171], ["Ga", 0.6667, 0.1667, 0.171], ["Ga", 0.8333, 0.5, 0.171], ["Ga", 0.0, 0.8333, 0.171], ["Ga", 1.0, 0.3333, 0.171], ["N", 0.0, 0.5, 0.1851], ["N", 0.1667, 0.8333, 0.1851], ["N", 0.0, 0.0, 0.1851], ["N", 0.1667, 0.3333, 0.1851], ["N", 0.3333, 0.6667, 0.1851], ["N", 0.3333, 0.1667, 0.1851], ["N", 0.5, 0.5, 0.1851], ["N", 0.6667, 0.8333, 0.1851], ["N", 0.5, 0.0, 0.1851], ["N", 0.6667, 0.3333, 0.1851], ["N", 0.8333, 0.6667, 0.1851], ["N", 0.8333, 0.1667, 0.1851], ["Ga", 0.0, 0.5, 0.2281], ["Ga", 0.1667, 0.8333, 0.2281], ["Ga", 0.0, 0.0, 0.2281], ["Ga", 0.1667, 0.3333, 0.2281], ["Ga", 0.3333, 0.6667, 0.2281], ["Ga", 0.3333, 0.1667, 0.2281], ["Ga", 0.5, 0.5, 0.2281], ["Ga", 0.6667, 0.8333, 0.2281], ["Ga", 0.5, 0.0, 0.2281], ["Ga", 0.6667, 0.3333, 0.2281], ["Ga", 0.8333, 0.6667, 0.2281], ["Ga", 0.8333, 0.1667, 0.2281], ["N", 0.1667, 0.6667, 0.2421], ["N", 0.3333, 1.0, 0.2421], ["N", 0.1667, 0.1667, 0.2421], ["N", 0.3333, 0.5, 0.2421], ["N", 0.5, 0.8333, 0.2421], ["N", 0.5, 0.3333, 0.2421], ["N", 0.6667, 0.6667, 0.2421], ["N", 0.8333, 1.0, 0.2421], ["N", 0.6667, 0.1667, 0.2421], ["N", 0.8333, 0.5, 0.2421], ["N", 0.0, 0.8333, 0.2421], ["N", 1.0, 0.3333, 0.2421], ["H", 0.3333, 1.0, 0.2645], ["H", 0.1667, 0.1667, 0.2645], ["H", 0.3333, 0.5, 0.2645], ["H", 0.5, 0.8333, 0.2645], ["H", 0.6667, 0.6667, 0.2645], ["H", 0.6667, 0.1667, 0.2645], ["H", 0.8333, 0.5, 0.2645], ["H", 0.0, 0.8333, 0.2645], ["H", 1.0, 0.3333, 0.2645], ["O", 0.1597, 0.6622, 0.9141], ["Si", 0.6832, 0.4589, 0.7562], ["Si", 0.0442, 0.94, 0.7424], ["O", 0.32, 0.8277, 0.7018], ["O", 0.5031, 0.1761, 0.8456], ["Ho", 0.0037, 0.8167, 0.6824], ["O", 0.9687, 0.0142, 0.7601], ["O", 0.1535, 0.0234, 0.7151], ["O", 0.6483, 0.9319, 0.7536], ["O", 0.795, 0.8042, 0.9185], ["Si", 0.1901, 0.5065, 0.6681], ["O", 0.9106, 0.8162, 0.7247], ["Ho", 0.3515, 0.1883, 0.7453], ["O", 0.1153, 0.4711, 0.7595], ["O", 0.6956, 0.3983, 0.9602], ["O", 0.7204, 0.3546, 0.7756], ["O", 0.2824, 0.6451, 0.9618], ["O", 0.3091, 0.6707, 0.6546], ["Si", 0.9522, 0.2028, 0.8803], ["O", 0.4266, 0.3017, 0.7], ["O", 0.6461, 0.0163, 0.8172], ["O", 0.9148, 0.1056, 0.8506], ["O", 0.9243, 0.0966, 0.6981], ["O", 0.5167, 0.4069, 0.7627], ["O", 0.8075, 0.1982, 0.8913], ["Ho", 0.9641, 0.415, 0.7935], ["O", 0.8207, 0.5129, 0.8989], ["Ho", 0.1973, 0.1917, 0.6816], ["O", 0.4928, 0.5154, 0.9585], ["Si", 0.3073, 0.8174, 0.6669], ["Ho", 0.3199, 0.4996, 0.9336], ["Si", 0.479, 0.7761, 0.8739], ["Ho", 0.5166, 0.8343, 0.7148], ["O", 0.7055, 0.7923, 0.7982], ["O", 0.3361, 0.1451, 0.6544], ["O", 0.1913, 0.0315, 0.8638], ["O", 0.044, 0.4964, 0.6565], ["O", 0.1617, 0.8036, 0.9617], ["Ho", 0.2878, 0.4739, 0.8576], ["O", 0.1905, 0.3706, 0.6538], ["O", 0.9842, 0.921, 0.8208], ["O", 0.8242, 0.6476, 0.6599], ["Si", 0.1547, 0.6854, 0.8198], ["O", 0.1171, 0.7602, 0.8459], ["Ho", 0.5049, 0.1571, 0.6833], ["Si", 0.15, 0.6611, 0.9489], ["O", 0.8338, 0.1883, 0.6548], ["O", 0.0494, 0.8876, 0.9148], ["O", 0.8201, 0.1768, 0.9563], ["O", 0.3247, 0.0587, 0.914], ["Si", 0.452, 0.1249, 0.9383], ["O", 0.0777, 0.3566, 0.8759], ["O", 0.7686, 0.6137, 0.7702], ["Ho", 0.8536, 0.6958, 0.8144], ["Si", 0.7427, 0.541, 0.8713], ["Ho", 0.8169, 0.3472, 0.9294], ["O", 0.981, 0.9787, 0.96], ["O", 0.1518, 0.5384, 0.8251], ["Si", 0.9271, 0.8377, 0.9394], ["O", 0.66, 0.0525, 0.6984], ["O", 0.1326, 0.8937, 0.7632], ["O", 0.4003, 0.6357, 0.8939], ["Ho", 0.2108, 0.8533, 0.8909], ["O", 0.5567, 0.6531, 0.7201], ["O", 0.1704, 0.8131, 0.6534], ["O", 0.822, 0.708, 0.8624], ["O", 0.4921, 0.1176, 0.7309], ["O", 0.7346, 0.4777, 0.8379], ["O", 0.3477, 0.1526, 0.7915], ["O", 0.2151, 0.2831, 0.7329], ["O", 0.172, 0.3126, 0.959], ["Ho", 0.5216, 0.3274, 0.813], ["O", 0.3715, 0.1854, 0.9601], ["Ho", 0.0008, 0.2268, 0.7385], ["O", 0.6382, 0.8388, 0.9609], ["O", 0.3814, 0.3604, 0.8398], ["Ho", 0.5015, 0.8192, 0.7984], ["Ho", 0.7345, 0.7822, 0.7513], ["O", 0.2242, 0.5156, 0.702], ["Ho", 0.4108, 0.2472, 0.8798], ["O", 0.7163, 0.4634, 0.7215], ["Ho", 0.3315, 0.5056, 0.7412], ["Ho", 0.171, 0.1454, 0.9324], ["Ho", 0.2097, 0.9793, 0.8178], ["Ho", 0.6857, 0.1532, 0.7495], ["O", 0.0073, 0.5162, 0.9596], ["O", 0.6695, 0.3464, 0.6607], ["O", 0.6375, 0.8943, 0.8833], ["Ho", 0.9596, 0.9328, 0.8718], ["O", 0.5881, 0.4839, 0.886], ["O", 0.4474, 0.9516, 0.6538], ["O", 0.71, 0.9059, 0.6603], ["O", 0.8849, 0.2024, 0.7801], ["O", 0.4112, 0.8804, 0.8729], ["Si", 0.7885, 0.0604, 0.6779], ["Ho", 0.6174, 0.0781, 0.8608], ["Ho", 0.8763, 0.4518, 0.6924], ["O", 0.0401, 0.0017, 0.6556], ["O", 0.0235, 0.64, 0.7954], ["Ho", 0.7429, 0.98, 0.9285], ["O", 0.2912, 0.3269, 0.9035], ["O", 0.4911, 0.5457, 0.6531], ["Ho", 0.672, 0.5531, 0.9327], ["O", 0.8657, 0.698, 0.9598], ["O", 0.5764, 0.2249, 0.9151], ["O", 0.494, 0.0269, 0.9569], ["O", 0.9756, 0.1029, 0.9043], ["O", 0.86, 0.3015, 0.7234], ["Ho", 0.8521, 0.0193, 0.806], ["O", 0.0305, 0.6537, 0.7094], ["Ho", 0.5954, 0.5127, 0.6867], ["O", 0.2902, 0.812, 0.8032], ["O", 0.3778, 0.7196, 0.7534], ["O", 0.454, 0.7047, 0.841], ["Ho", 0.1669, 0.7077, 0.7472]]}, "structure_after_r2scan": {"lattice_angstrom": [[9.567, 5.524, 0.0], [-9.567, 5.524, 0.0], [0.0, 0.0, 45.554]], "sites_fractional": [["Ga", 0.0045, 0.4985, 0.6155], ["Ga", 0.1651, 0.832, 0.6131], ["Ga", 0.0052, 0.999, 0.6177], ["Ga", 0.1681, 0.3333, 0.6135], ["Ga", 0.3372, 0.6664, 0.6119], ["Ga", 0.3361, 0.1641, 0.6159], ["Ga", 0.4992, 0.5033, 0.6161], ["Ga", 0.6765, 0.8414, 0.6206], ["Ga", 0.4951, 0.9939, 0.6144], ["Ga", 0.6666, 0.3338, 0.6199], ["Ga", 0.8287, 0.6609, 0.6193], ["Ga", 0.8336, 0.1671, 0.616], ["N", 0.168, 0.6653, 0.6006], ["N", 0.3319, 0.9969, 0.6003], ["N", 0.1698, 0.1672, 0.602], ["N", 0.3325, 0.4997, 0.6], ["N", 0.507, 0.8328, 0.6024], ["N", 0.5034, 0.3355, 0.6029], ["N", 0.6707, 0.6729, 0.6036], ["N", 0.8393, 0.0025, 0.6029], ["N", 0.6626, 0.1653, 0.6033], ["N", 0.835, 0.4973, 0.6041], ["N", 0.9957, 0.8272, 0.6025], ["N", 0.9998, 0.3318, 0.6013], ["Ga", 0.1661, 0.6661, 0.5581], ["Ga", 0.3333, 0.0001, 0.5581], ["Ga", 0.1668, 0.1661, 0.5591], ["Ga", 0.3337, 0.4995, 0.5578], ["Ga", 0.5027, 0.8339, 0.559], ["Ga", 0.5011, 0.3338, 0.5598], ["Ga", 0.6681, 0.6688, 0.5603], ["Ga", 0.834, 0.9998, 0.5599], ["Ga", 0.6662, 0.1676, 0.5597], ["Ga", 0.8329, 0.4997, 0.5601], ["Ga", 0.998, 0.8321, 0.5595], ["Ga", 0.9996, 0.3329, 0.5586], ["N", 0.0, 0.5, 0.5449], ["N", 0.1667, 0.8333, 0.5449], ["N", 0.0, 0.0, 0.5449], ["N", 0.1667, 0.3333, 0.5449], ["N", 0.3333, 0.6667, 0.5449], ["N", 0.3333, 0.1667, 0.5449], ["N", 0.5, 0.5, 0.5449], ["N", 0.6667, 0.8333, 0.5449], ["N", 0.5, 0.0, 0.5449], ["N", 0.6667, 0.3333, 0.5449], ["N", 0.8333, 0.6667, 0.5449], ["N", 0.8333, 0.1667, 0.5449], ["Ga", 0.0, 0.5, 0.5019], ["Ga", 0.1667, 0.8333, 0.5019], ["Ga", 0.0, 0.0, 0.5019], ["Ga", 0.1667, 0.3333, 0.5019], ["Ga", 0.3333, 0.6667, 0.5019], ["Ga", 0.3333, 0.1667, 0.5019], ["Ga", 0.5, 0.5, 0.5019], ["Ga", 0.6667, 0.8333, 0.5019], ["Ga", 0.5, 0.0, 0.5019], ["Ga", 0.6667, 0.3333, 0.5019], ["Ga", 0.8333, 0.6667, 0.5019], ["Ga", 0.8333, 0.1667, 0.5019], ["N", 0.1667, 0.6667, 0.4878], ["N", 0.3333, 1.0, 0.4878], ["N", 0.1667, 0.1667, 0.4878], ["N", 0.3333, 0.5, 0.4878], ["N", 0.5, 0.8333, 0.4878], ["N", 0.5, 0.3333, 0.4878], ["N", 0.6667, 0.6667, 0.4878], ["N", 0.8333, 1.0, 0.4878], ["N", 0.6667, 0.1667, 0.4878], ["N", 0.8333, 0.5, 0.4878], ["N", 0.0, 0.8333, 0.4878], ["N", 1.0, 0.3333, 0.4878], ["Ga", 0.1667, 0.6667, 0.4449], ["Ga", 0.3333, 1.0, 0.4449], ["Ga", 0.1667, 0.1667, 0.4449], ["Ga", 0.3333, 0.5, 0.4449], ["Ga", 0.5, 0.8333, 0.4449], ["Ga", 0.5, 0.3333, 0.4449], ["Ga", 0.6667, 0.6667, 0.4449], ["Ga", 0.8333, 1.0, 0.4449], ["Ga", 0.6667, 0.1667, 0.4449], ["Ga", 0.8333, 0.5, 0.4449], ["Ga", 0.0, 0.8333, 0.4449], ["Ga", 1.0, 0.3333, 0.4449], ["N", 0.0, 0.5, 0.4308], ["N", 0.1667, 0.8333, 0.4308], ["N", 0.0, 0.0, 0.4308], ["N", 0.1667, 0.3333, 0.4308], ["N", 0.3333, 0.6667, 0.4308], ["N", 0.3333, 0.1667, 0.4308], ["N", 0.5, 0.5, 0.4308], ["N", 0.6667, 0.8333, 0.4308], ["N", 0.5, 0.0, 0.4308], ["N", 0.6667, 0.3333, 0.4308], ["N", 0.8333, 0.6667, 0.4308], ["N", 0.8333, 0.1667, 0.4308], ["Ga", 0.0, 0.5, 0.3879], ["Ga", 0.1667, 0.8333, 0.3879], ["Ga", 0.0, 0.0, 0.3879], ["Ga", 0.1667, 0.3333, 0.3879], ["Ga", 0.3333, 0.6667, 0.3879], ["Ga", 0.3333, 0.1667, 0.3879], ["Ga", 0.5, 0.5, 0.3879], ["Ga", 0.6667, 0.8333, 0.3879], ["Ga", 0.5, 0.0, 0.3879], ["Ga", 0.6667, 0.3333, 0.3879], ["Ga", 0.8333, 0.6667, 0.3879], ["Ga", 0.8333, 0.1667, 0.3879], ["N", 0.1667, 0.6667, 0.3738], ["N", 0.3333, 1.0, 0.3738], ["N", 0.1667, 0.1667, 0.3738], ["N", 0.3333, 0.5, 0.3738], ["N", 0.5, 0.8333, 0.3738], ["N", 0.5, 0.3333, 0.3738], ["N", 0.6667, 0.6667, 0.3738], ["N", 0.8333, 1.0, 0.3738], ["N", 0.6667, 0.1667, 0.3738], ["N", 0.8333, 0.5, 0.3738], ["N", 0.0, 0.8333, 0.3738], ["N", 1.0, 0.3333, 0.3738], ["H", 0.3333, 1.0, 0.3514], ["H", 0.1667, 0.1667, 0.3514], ["H", 0.3333, 0.5, 0.3514], ["H", 0.5, 0.8333, 0.3514], ["H", 0.6667, 0.6667, 0.3514], ["H", 0.6667, 0.1667, 0.3514], ["H", 0.8333, 0.5, 0.3514], ["H", 0.0, 0.8333, 0.3514], ["H", 1.0, 0.3333, 0.3514], ["Ga", 0.9976, 0.4983, 0.0006], ["Ga", 0.1666, 0.8313, 0.0014], ["Ga", 0.9951, 0.9973, 0.0013], ["Ga", 0.164, 0.3293, 0.9984], ["Ga", 0.3283, 0.6661, 0.0012], ["Ga", 0.3373, 0.1692, 0.0007], ["Ga", 0.4996, 0.5021, 0.9992], ["Ga", 0.6607, 0.8331, 0.9993], ["Ga", 0.4983, 0.0023, 0.9977], ["Ga", 0.6692, 0.3414, 0.9993], ["Ga", 0.8378, 0.6697, 0.001], ["Ga", 0.829, 0.1662, 0.9963], ["N", 0.1627, 0.6635, 0.0157], ["N", 0.3328, 0.0004, 0.0139], ["N", 0.1661, 0.164, 0.0133], ["N", 0.3312, 0.4987, 0.0133], ["N", 0.4938, 0.835, 0.0137], ["N", 0.5012, 0.3372, 0.014], ["N", 0.6679, 0.668, 0.0134], ["N", 0.8305, 0.002, 0.0134], ["N", 0.6652, 0.1699, 0.0125], ["N", 0.8359, 0.5038, 0.0149], ["N", 0.0017, 0.8355, 0.0148], ["N", 0.9977, 0.3302, 0.0126], ["Ga", 0.166, 0.6659, 0.0576], ["Ga", 0.334, 0.0001, 0.0567], ["Ga", 0.1668, 0.1665, 0.0566], ["Ga", 0.333, 0.4995, 0.0565], ["Ga", 0.499, 0.8342, 0.0566], ["Ga", 0.5008, 0.3343, 0.0568], ["Ga", 0.6667, 0.6669, 0.0565], ["Ga", 0.8325, 0.0009, 0.0563], ["Ga", 0.6667, 0.167, 0.0557], ["Ga", 0.8338, 0.5004, 0.0572], ["Ga", 0.0003, 0.8336, 0.0574], ["Ga", 0.9993, 0.3322, 0.056], ["N", 0.0, 0.5, 0.0711], ["N", 0.1667, 0.8333, 0.0711], ["N", 0.0, 0.0, 0.0711], ["N", 0.1667, 0.3333, 0.0711], ["N", 0.3333, 0.6667, 0.0711], ["N", 0.3333, 0.1667, 0.0711], ["N", 0.5, 0.5, 0.0711], ["N", 0.6667, 0.8333, 0.0711], ["N", 0.5, 0.0, 0.0711], ["N", 0.6667, 0.3333, 0.0711], ["N", 0.8333, 0.6667, 0.0711], ["N", 0.8333, 0.1667, 0.0711], ["Ga", 0.0, 0.5, 0.114], ["Ga", 0.1667, 0.8333, 0.114], ["Ga", 0.0, 0.0, 0.114], ["Ga", 0.1667, 0.3333, 0.114], ["Ga", 0.3333, 0.6667, 0.114], ["Ga", 0.3333, 0.1667, 0.114], ["Ga", 0.5, 0.5, 0.114], ["Ga", 0.6667, 0.8333, 0.114], ["Ga", 0.5, 0.0, 0.114], ["Ga", 0.6667, 0.3333, 0.114], ["Ga", 0.8333, 0.6667, 0.114], ["Ga", 0.8333, 0.1667, 0.114], ["N", 0.1667, 0.6667, 0.1281], ["N", 0.3333, 1.0, 0.1281], ["N", 0.1667, 0.1667, 0.1281], ["N", 0.3333, 0.5, 0.1281], ["N", 0.5, 0.8333, 0.1281], ["N", 0.5, 0.3333, 0.1281], ["N", 0.6667, 0.6667, 0.1281], ["N", 0.8333, 1.0, 0.1281], ["N", 0.6667, 0.1667, 0.1281], ["N", 0.8333, 0.5, 0.1281], ["N", 0.0, 0.8333, 0.1281], ["N", 1.0, 0.3333, 0.1281], ["Ga", 0.1667, 0.6667, 0.171], ["Ga", 0.3333, 1.0, 0.171], ["Ga", 0.1667, 0.1667, 0.171], ["Ga", 0.3333, 0.5, 0.171], ["Ga", 0.5, 0.8333, 0.171], ["Ga", 0.5, 0.3333, 0.171], ["Ga", 0.6667, 0.6667, 0.171], ["Ga", 0.8333, 1.0, 0.171], ["Ga", 0.6667, 0.1667, 0.171], ["Ga", 0.8333, 0.5, 0.171], ["Ga", 0.0, 0.8333, 0.171], ["Ga", 1.0, 0.3333, 0.171], ["N", 0.0, 0.5, 0.1851], ["N", 0.1667, 0.8333, 0.1851], ["N", 0.0, 0.0, 0.1851], ["N", 0.1667, 0.3333, 0.1851], ["N", 0.3333, 0.6667, 0.1851], ["N", 0.3333, 0.1667, 0.1851], ["N", 0.5, 0.5, 0.1851], ["N", 0.6667, 0.8333, 0.1851], ["N", 0.5, 0.0, 0.1851], ["N", 0.6667, 0.3333, 0.1851], ["N", 0.8333, 0.6667, 0.1851], ["N", 0.8333, 0.1667, 0.1851], ["Ga", 0.0, 0.5, 0.2281], ["Ga", 0.1667, 0.8333, 0.2281], ["Ga", 0.0, 0.0, 0.2281], ["Ga", 0.1667, 0.3333, 0.2281], ["Ga", 0.3333, 0.6667, 0.2281], ["Ga", 0.3333, 0.1667, 0.2281], ["Ga", 0.5, 0.5, 0.2281], ["Ga", 0.6667, 0.8333, 0.2281], ["Ga", 0.5, 0.0, 0.2281], ["Ga", 0.6667, 0.3333, 0.2281], ["Ga", 0.8333, 0.6667, 0.2281], ["Ga", 0.8333, 0.1667, 0.2281], ["N", 0.1667, 0.6667, 0.2421], ["N", 0.3333, 1.0, 0.2421], ["N", 0.1667, 0.1667, 0.2421], ["N", 0.3333, 0.5, 0.2421], ["N", 0.5, 0.8333, 0.2421], ["N", 0.5, 0.3333, 0.2421], ["N", 0.6667, 0.6667, 0.2421], ["N", 0.8333, 1.0, 0.2421], ["N", 0.6667, 0.1667, 0.2421], ["N", 0.8333, 0.5, 0.2421], ["N", 0.0, 0.8333, 0.2421], ["N", 1.0, 0.3333, 0.2421], ["H", 0.3333, 1.0, 0.2645], ["H", 0.1667, 0.1667, 0.2645], ["H", 0.3333, 0.5, 0.2645], ["H", 0.5, 0.8333, 0.2645], ["H", 0.6667, 0.6667, 0.2645], ["H", 0.6667, 0.1667, 0.2645], ["H", 0.8333, 0.5, 0.2645], ["H", 0.0, 0.8333, 0.2645], ["H", 1.0, 0.3333, 0.2645], ["O", 0.1547, 0.6614, 0.9133], ["Si", 0.6838, 0.4429, 0.7567], ["Si", 0.0386, 0.9276, 0.7428], ["O", 0.3174, 0.82, 0.7025], ["O", 0.5064, 0.1703, 0.8465], ["Ho", 0.9995, 0.8063, 0.683], ["O", 0.9659, 0.0036, 0.7606], ["O", 0.1509, 0.0129, 0.716], ["O", 0.6431, 0.9152, 0.7542], ["O", 0.7918, 0.8, 0.9183], ["Si", 0.1856, 0.4997, 0.6683], ["O", 0.9042, 0.8062, 0.7247], ["Ho", 0.3495, 0.179, 0.7458], ["O", 0.1134, 0.453, 0.76], ["O", 0.6984, 0.3956, 0.9605], ["O", 0.7258, 0.3415, 0.7757], ["O", 0.2779, 0.6359, 0.9611], ["O", 0.3069, 0.6646, 0.6552], ["Si", 0.9397, 0.1873, 0.8789], ["O", 0.4258, 0.2917, 0.701], ["O", 0.6363, 0.9974, 0.8162], ["O", 0.8916, 0.0815, 0.8503], ["O", 0.9196, 0.0856, 0.6987], ["O", 0.5175, 0.3879, 0.7638], ["O", 0.7974, 0.1851, 0.8911], ["Ho", 0.9629, 0.4004, 0.7934], ["O", 0.8167, 0.5022, 0.8984], ["Ho", 0.197, 0.1828, 0.6825], ["O", 0.4975, 0.512, 0.9584], ["Si", 0.3059, 0.812, 0.6677], ["Ho", 0.3249, 0.4942, 0.9341], ["Si", 0.4679, 0.7634, 0.8737], ["Ho", 0.511, 0.8214, 0.716], ["O", 0.6985, 0.7741, 0.7982], ["O", 0.337, 0.1405, 0.6552], ["O", 0.1849, 0.0195, 0.8628], ["O", 0.0401, 0.4906, 0.6567], ["O", 0.1598, 0.797, 0.9618], ["Ho", 0.2826, 0.4593, 0.8584], ["O", 0.1857, 0.3623, 0.6548], ["O", 0.9766, 0.909, 0.8207], ["O", 0.8204, 0.6429, 0.6604], ["Si", 0.1498, 0.6729, 0.8193], ["O", 0.1066, 0.7468, 0.8448], ["Ho", 0.5042, 0.1509, 0.6842], ["Si", 0.1465, 0.6553, 0.9481], ["O", 0.8268, 0.179, 0.6558], ["O", 0.0462, 0.8822, 0.9141], ["O", 0.8161, 0.1699, 0.9558], ["O", 0.3211, 0.054, 0.9132], ["Si", 0.4449, 0.1214, 0.9383], ["O", 0.066, 0.3378, 0.8721], ["O", 0.7664, 0.5993, 0.7702], ["Ho", 0.8518, 0.6834, 0.8143], ["Si", 0.739, 0.5324, 0.871], ["Ho", 0.8097, 0.3371, 0.9291], ["O", 0.9813, 0.9757, 0.9595], ["O", 0.1487, 0.5273, 0.825], ["Si", 0.925, 0.8339, 0.9389], ["O", 0.6554, 0.0393, 0.6998], ["O", 0.1219, 0.8759, 0.7638], ["O", 0.3864, 0.6238, 0.8939], ["Ho", 0.2061, 0.8484, 0.8894], ["O", 0.5485, 0.6385, 0.7208], ["O", 0.1681, 0.8068, 0.6543], ["O", 0.8206, 0.6993, 0.8622], ["O", 0.4923, 0.1117, 0.7319], ["O", 0.7283, 0.4692, 0.8375], ["O", 0.3393, 0.1404, 0.7921], ["O", 0.2118, 0.2728, 0.732], ["O", 0.1737, 0.308, 0.9584], ["Ho", 0.5157, 0.3136, 0.8133], ["O", 0.3605, 0.1785, 0.9597], ["Ho", 0.997, 0.2119, 0.739], ["O", 0.6367, 0.8389, 0.9609], ["O", 0.3804, 0.3503, 0.8402], ["Ho", 0.4937, 0.8007, 0.7982], ["Ho", 0.726, 0.7616, 0.7515], ["O", 0.2148, 0.5095, 0.7023], ["Ho", 0.4133, 0.2426, 0.8799], ["O", 0.7134, 0.4475, 0.7217], ["Ho", 0.3191, 0.4943, 0.7404], ["Ho", 0.166, 0.1407, 0.9307], ["Ho", 0.1993, 0.9645, 0.8171], ["Ho", 0.6851, 0.1404, 0.7494], ["O", 0.0035, 0.5102, 0.959], ["O", 0.6673, 0.3395, 0.6615], ["O", 0.6242, 0.8812, 0.8846], ["Ho", 0.9546, 0.9225, 0.871], ["O", 0.5858, 0.478, 0.8863], ["O", 0.4454, 0.9473, 0.6546], ["O", 0.7065, 0.8969, 0.6607], ["O", 0.8797, 0.187, 0.78], ["O", 0.4025, 0.8697, 0.8714], ["Si", 0.7835, 0.05, 0.6786], ["Ho", 0.6128, 0.0613, 0.8593], ["Ho", 0.8744, 0.4405, 0.6933], ["O", 0.0404, 0.9942, 0.6565], ["O", 0.02, 0.6245, 0.7943], ["Ho", 0.7399, 0.9728, 0.9276], ["O", 0.2881, 0.3233, 0.9024], ["O", 0.4852, 0.5276, 0.6542], ["Ho", 0.6736, 0.5444, 0.9324], ["O", 0.8628, 0.6947, 0.9596], ["O", 0.5708, 0.2293, 0.9164], ["O", 0.4898, 0.0266, 0.9572], ["O", 0.9704, 0.0941, 0.9032], ["O", 0.8602, 0.2912, 0.7238], ["Ho", 0.8417, 0.0011, 0.8051], ["O", 0.0243, 0.6425, 0.7103], ["Ho", 0.5933, 0.501, 0.6876], ["O", 0.2862, 0.8008, 0.8033], ["O", 0.3693, 0.708, 0.7535], ["O", 0.4486, 0.6912, 0.8412], ["Ho", 0.1593, 0.6959, 0.7479]]}, "definitions": "The barrier for holes is the channel's valence edge less the insulator's, and that for electrons is the insulator's conduction edge less the channel's. By our own rule, the glass's valence edge passes over one filled level for every 20 anions, which in oxides usually puts it 0.2 to 0.7 eV under the highest, and with nitrogen can put it further. Its conduction edge passes over up to as many empty levels that are spread over fewer than ten atoms.", "run_times": ["r²SCAN and HSE06 on the channel's crystal in our DFT code (4 atoms): 11 s on 16 vCPUs (Intel Xeon).", "melt, quench and vibrations of the glass with PET-MAD, 6 runs (106 atoms): 1,112 to 1,254 s each on 4 vCPUs (Intel Xeon).", "r²SCAN relaxation of the glass in our DFT code, 6 runs (106 atoms): 149 to 570 s each on 16 vCPUs (Intel Xeon).", "levels of the glass in our DFT code, once with HSE06 and twice with dielectric-dependent PBE0, 6 runs (106 atoms): 219 to 555 s each on 16 vCPUs (AMD EPYC, Intel Xeon).", "melt and quench of the insulator on the channel with PET-MAD, 10 runs (283 atoms): 516 to 6,582 s each on 16 vCPUs (AMD EPYC, Intel Xeon).", "r²SCAN relaxation of the stack in our DFT code, 10 runs (373 atoms): 454 to 994 s each on 16 vCPUs (Intel Xeon)."]}